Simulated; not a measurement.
{"formula": "MgMn2Si4O12", "space_group": "C2", "property": "surface energy and band edges", "of": {"face": "(0 0 1)", "terminations": ["2 O, with Si at 0.33 Å beneath it as cut", "O, with O at 0.66 Å and O at 1.20 Å beneath it as cut"]}, "method": {"name": "r²SCAN+U (U = 1.7 eV on Mn) on a slab", "program": "dft"}, "notes": ["The cut breaks 5.0 Mn–O (2.21 to 2.23 Å), 5.0 Si–O (1.63 to 1.66 Å) and 2.5 Mg–O (2.16 Å) bonds per nm², for the two new faces together.", "The slab's two sides differ, so its energy and stress are their means, and any pair of numbers is in the order of the terminations.", "With a U, the d or f electrons at a face may have several states, and no other was sought.", "The slab is bare and stoichiometric. A learned potential (PET-OMat) chose its cut.", "The remaining notes are on the crystal's structure and ground state.", "In our tests on oxides, the gap in r²SCAN with a U missed measured ones by 0.5 eV on average, and was about as often too wide as too narrow.", "r²SCAN+U can choose the wrong magnetic order, or give one to a crystal that really has none."], "caution": "Some of these results are doubtful; see the notes after them.", "values": {"mean_surface_energy_J_per_m2": null, "ionisation_energy_eV": null, "electron_affinity_eV": null}, "structure": {"cell": {"a": 9.511, "b": 8.487, "c": 5.39, "beta": 108.12}, "sites": [["Mg", "2a", 0, -0.0006, 0], ["Mn", "2a", 0, 0.3727, 0], ["Mn", "2b", 0, 0.1908, 0.5], ["Si", "4c", 0.1986, 0.6876, 0.9718], ["Si", "4c", 0.2007, 0.8644, 0.4788], ["O", "4c", 0.1197, 0.1887, 0.9275], ["O", "4c", 0.1215, 0.0347, 0.4082], ["O", "4c", 0.1213, 0.3521, 0.4207], ["O", "4c", 0.1379, 0.7788, 0.6935], ["O", "4c", 0.1392, 0.7923, 0.1771], ["O", "4c", 0.1436, 0.5108, 0.9632]], "relaxed_in": "r²SCAN+U (U = 1.7 eV on Mn)", "starting_structure": "a calculated one from the Materials Project", "slab": {"atoms": 76, "thickness_A": 20.5, "surface_cell": {"a": 6.37, "b": 6.37, "gamma": 96.5}}}, "ground_state": {"method": "r²SCAN+U", "program": "dft", "energy_above_hull_meV_per_atom": 59, "magnetic_order": "ferrimagnetic"}, "notes_on_the_results": {"notes": ["As cut, the slab has an electric field inside, from a polar cut or from charge that passes between its sides, and it wasn't relaxed. Another termination of this face needn't have one. Such a field tilts a slab's levels, and makes its energy depend on its thickness. So its figures are unreliable, and none is given as a value.", "The remaining notes are on the crystal's structure and ground state.", "Learned potentials relaxed some other structures of this formula and put them higher, and DFT didn't calculate them, so one may still be lower.", "In rougher runs, whose k-points may differ, another magnetic order lies only 2.3 meV per Mn above the one that is given, and has a gap in r²SCAN+U that is about 0.5 eV wider."], "on_the_method": {"known_error": "None applies, since it gives no value."}}, "run_times": {"this_property": ["The learned potential PET-OMat, first guess at the structure, which DFT may not use (19 atoms): 42 s on 4 vCPUs (AMD EPYC).", "The learned potential PET-OMat, screening and relaxations of candidate slabs, 7 runs: from 77 s (at most 96 atoms, 1 face) to 12 min (at most 96 atoms, 13 faces) on 16 vCPUs, summing to 29 min.", "r²SCAN+U single point, 28 runs (spin-polarised): from 8 s (19 atoms, 72 k-points) to 19 min (95 atoms, 66 k-points, cell with vacuum) on 16 vCPUs, summing to 2.4 h.", "r²SCAN+U single point (19 atoms, 4×4×4 k-mesh, spin-polarised): 34 s on 4 vCPUs (Intel Xeon).", "r²SCAN+U relaxation in a fixed cell, 13 runs (spin-polarised): from 21 s (19 atoms, 72 k-points, 6 steps) to 18 min (95 atoms, 28 k-points, cell with vacuum, 17 steps) on 16 vCPUs, summing to 47 min.", "r²SCAN+U single point with band energies, 2 runs (95 atoms, spin-polarised, cell with vacuum): 9.7 min (66 k-points, bands at 22 k-points) and 12 min (77 k-points, bands at 29 k-points) on 16 vCPUs (AMD EPYC).", "r²SCAN+U single point with band energies (19 atoms, 36 k-points, bands at 1 k-point, spin-polarised): 25 s on 4 vCPUs (Intel Xeon).", "HSE06 single point with band energies (19 atoms, 36 k-points, bands at 4 k-points, spin-polarised): 43 s on 16 vCPUs (AMD EPYC).", "Together these used 64 vCPU-hours.", "These runs were for 8 cuts of its faces together."]}}